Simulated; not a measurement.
{"material": "amorphous Sc₀.₆Y₀.₄O₁.₅ on monolayer MoS₂", "family": "amorphous insulators on monolayer channels", "design": {"channel": "MoS2", "host": "Sc", "guest": "Y", "share": 0.4, "nitrogen": 0}, "what": "one periodic stack of amorphous Sc₀.₆Y₀.₄O₁.₅ and monolayer MoS₂, with two interfaces", "formula": "Mo12Sc28Y18H8O73S24", "method": "A stack is periodic, with one perfect trigonal prismatic sheet of 12 formula units between the two faces of a film of the insulator. The film was melted and quenched alone by the learned potential PET-MAD, with every mass set to 25 u, and four hydrogens on each face, which extra anions balance (two H₂O in an oxide). Restraints kept it within 21 Å, the anions apart, and each hydrogen on an anion near its face. That potential, with D3's dispersion, laid the sheet on the film and set the stack's height. Then r²SCAN+rVV10 relaxed its atoms for up to about eight steps at Γ, and r²SCAN at one other k-point lined up the sheet and the film's middle by the potentials at their atoms. The insulator's edges are medians over 6 cells of the glass alone, which PET-MAD quenched and r²SCAN relaxed. They are from PBE0 with 1/ε∞ of exact exchange, in one snapshot of PET-MAD's zero-point and 300 K vibrations. The sheet is cut from the 2H crystal, as r²SCAN+rVV10 relaxes that. Its edges are the free sheet's in HSE06, each moved as spin–orbit coupling moves r²SCAN's. The code is our DFT code, but for the crystal, the spin–orbit shifts and the glass's ε∞, which are VASP's.", "check_against_measurements": {"summary": "This method failed its check, against 20 barriers for holes by photoemission on MoS₂ and WS₂ of one or more layers. A change of insulator was 1.31 eV off (root mean square), where 0.5 was allowed and predicting no change gives 1.28. The values were 1.0 eV off, and the worst, one each of TiO₂ and ZnO, 2.5 eV. Three changes of channel on silica were 0.95 eV off, against 0.57. Six conduction edges by internal photoemission were from 0.4 eV too low to 1.4 eV too high. These figures are from before hydrogen was tethered to the anions in the melt. The channel's gap, which the barrier for electrons subtracts, is unchecked, as are the density, the permittivity and the bonds.", "properties": {}}, "caveats": ["The barriers rest on the dipoles of the film's faces, which the potential and the assumed amount of hydrogen set, and the standard errors leave that out. The potential feels no long-range field, and nothing keeps a film unpolarised. So a stack's barriers are for the film's middle, between faces whose own can differ by 2 eV. An insulator that is grown on a sheet may meet it quite differently, and its screening of the sheet's gap isn't included.", "A stack has a gap if r²SCAN gives it over 0.3 eV at its one k-point. The others are averaged in, and the mean is unsound if they are the majority.", "By our own rule, a cell is partly crystallised if its cations' strongest Bragg peak is over half a perfect crystal's. Glassy ones have 0.15 to 0.4 of it, and some lie between.", "The hybrid's gaps of these glasses can miss those of real films by about 2 eV either way. Silica's is 9.9 eV against a measured 8.9 (Afanas'ev and Stesmans, 2000).", "The quick quench leaves defects in some films, such as molecules of water, or silicon with under four anions."], "this_stack": {"electron_barrier_ev": 3.256, "hole_barrier_ev": 0.468, "r2scan_gap_at_one_k_point_ev": 1.636}, "mean_of_all_stacks": {"electron_barrier_ev": 3.191, "hole_barrier_ev": 0.532, "percent_with_a_gap": 100.0}, "partly_crystallised": false, "strongest_bragg_peak_of_the_cations": 0.293, "closest_pair_across_without_hydrogen": {"atoms": "S–O", "angstrom": 2.94}, "hydrogens_on_no_anion": 0, "oxygens_with_two_or_more_hydrogens": 0, "quench_ps": 14.7, "structure_from_learned_potential": {"lattice_angstrom": [[11.0, 0.0, 0.0], [-5.5, 9.526, 0.0], [0.0, 0.0, 23.758]], "sites_fractional": [["Mo", 0.1724, 0.6727, 0.0608], ["S", 0.8395, 0.34, 0.9958], ["S", 0.841, 0.3422, 0.1266], ["Mo", 0.3393, 0.0058, 0.061], ["S", 0.0029, 0.6729, 0.9962], ["S", 0.0048, 0.6741, 0.1255], ["Mo", 0.1735, 0.1722, 0.0608], ["S", 0.8419, 0.8436, 0.9966], ["S", 0.8404, 0.8391, 0.123], ["Mo", 0.3397, 0.5061, 0.0604], ["S", 0.0064, 0.1741, 0.9957], ["S", 0.0063, 0.1727, 0.1268], ["Mo", 0.5051, 0.8388, 0.061], ["S", 0.1725, 0.5053, 0.9956], ["S", 0.1741, 0.5068, 0.1265], ["Mo", 0.5061, 0.3395, 0.0607], ["S", 0.175, 0.0071, 0.9949], ["S", 0.1742, 0.007, 0.1264], ["Mo", 0.6711, 0.6708, 0.0596], ["S", 0.3396, 0.3392, 0.9951], ["S", 0.3393, 0.3395, 0.1257], ["Mo", 0.8392, 0.0083, 0.061], ["S", 0.5051, 0.6731, 0.9947], ["S", 0.5066, 0.6727, 0.1259], ["Mo", 0.6727, 0.1735, 0.0616], ["S", 0.3394, 0.8398, 0.9953], ["S", 0.3385, 0.8392, 0.1268], ["Mo", 0.8375, 0.5059, 0.061], ["S", 0.5063, 0.1724, 0.9958], ["S", 0.5051, 0.1734, 0.1265], ["Mo", 0.0096, 0.8417, 0.0604], ["S", 0.6719, 0.5041, 0.9948], ["S", 0.6717, 0.5066, 0.1262], ["Mo", 0.0068, 0.3408, 0.0614], ["S", 0.6721, 0.0068, 0.9958], ["S", 0.6721, 0.0058, 0.127], ["Sc", 0.3956, 0.3932, 0.6152], ["Y", 0.8842, 0.18, 0.389], ["O", 0.1787, 0.1744, 0.2514], ["Y", 0.5197, 0.1794, 0.5538], ["Y", 0.9441, 0.9743, 0.768], ["O", 0.794, 0.8534, 0.2447], ["O", 0.6885, 0.5386, 0.4069], ["O", 0.2026, 0.1933, 0.4578], ["O", 0.8703, 0.4709, 0.4633], ["O", 0.44, 0.4865, 0.7835], ["Y", 0.2227, 0.3807, 0.297], ["Sc", 0.1566, 0.5378, 0.6242], ["O", 0.2072, 0.5473, 0.3505], ["O", 0.2715, 0.3548, 0.685], ["O", 0.2823, 0.8878, 0.8287], ["Sc", 0.9015, 0.415, 0.2734], ["O", 0.1716, 0.1076, 0.7923], ["O", 0.7122, 0.5488, 0.7977], ["O", 0.7287, 0.6971, 0.8851], ["O", 0.2371, 0.2513, 0.5678], ["Y", 0.359, 0.8724, 0.6563], ["Y", 0.8774, 0.3127, 0.5289], ["O", 0.4391, 0.7551, 0.2522], ["O", 0.9753, 0.5526, 0.7785], ["Y", 0.5961, 0.5009, 0.3157], ["Sc", 0.19, 0.3537, 0.5003], ["O", 0.5904, 0.699, 0.3459], ["O", 0.7462, 0.3953, 0.5645], ["O", 0.0753, 0.6007, 0.2471], ["O", 0.7307, 0.4096, 0.7051], ["O", 0.6667, 0.1458, 0.4027], ["Sc", 0.501, 0.667, 0.5416], ["O", 0.5764, 0.5529, 0.6762], ["Sc", 0.0542, 0.5366, 0.4101], ["O", 0.0137, 0.1884, 0.7341], ["Sc", 0.5893, 0.1146, 0.3164], ["O", 0.3841, 0.9958, 0.4756], ["Sc", 0.5894, 0.1837, 0.7036], ["Sc", 0.0648, 0.0262, 0.4014], ["O", 0.023, 0.339, 0.4516], ["Sc", 0.193, 0.0622, 0.5222], ["Sc", 0.2374, 0.8742, 0.4118], ["Sc", 0.6084, 0.6784, 0.815], ["O", 0.4602, 0.7386, 0.7911], ["Sc", 0.291, 0.0236, 0.7682], ["O", 0.1315, 0.8694, 0.2599], ["O", 0.8063, 0.5512, 0.285], ["O", 0.3658, 0.5254, 0.4827], ["O", 0.7145, 0.786, 0.7473], ["O", 0.9244, 0.8624, 0.3527], ["Sc", 0.6479, 0.9833, 0.5908], ["O", 0.5743, 0.5187, 0.5607], ["O", 0.09, 0.715, 0.3618], ["Sc", 0.7178, 0.3613, 0.4042], ["O", 0.0226, 0.9789, 0.5667], ["O", 0.253, 0.0531, 0.3648], ["O", 0.1458, 0.7086, 0.5979], ["Sc", 0.2142, 0.302, 0.7665], ["O", 0.0038, 0.308, 0.2612], ["O", 0.5566, 0.2834, 0.3437], ["Y", 0.3967, 0.2629, 0.4095], ["Y", 0.0378, 0.1916, 0.6376], ["O", 0.8875, 0.3828, 0.3569], ["O", 0.9944, 0.3721, 0.6601], ["O", 0.7977, 0.7302, 0.4979], ["Sc", 0.7143, 0.5193, 0.499], ["O", 0.7539, 0.9529, 0.8241], ["Y", 0.2133, 0.6604, 0.7968], ["O", 0.8607, 0.1077, 0.5764], ["O", 0.7078, 0.2473, 0.2507], ["O", 0.2492, 0.6595, 0.6988], ["O", 0.8814, 0.0041, 0.4441], ["O", 0.4355, 0.4669, 0.2519], ["O", 0.5771, 0.8017, 0.4606], ["O", 0.8545, 0.6755, 0.654], ["Y", 0.9379, 0.3407, 0.7459], ["O", 0.9651, 0.79, 0.7925], ["Sc", 0.606, 0.9328, 0.7553], ["O", 0.0912, 0.6348, 0.8799], ["O", 0.416, 0.8668, 0.3756], ["O", 0.5037, 0.2909, 0.6324], ["Y", 0.397, 0.6382, 0.4022], ["O", 0.0902, 0.3969, 0.5606], ["Sc", 0.5486, 0.9745, 0.4506], ["O", 0.4179, 0.0151, 0.2734], ["Sc", 0.5558, 0.4191, 0.7456], ["O", 0.5697, 0.8444, 0.6746], ["O", 0.7377, 0.0367, 0.3116], ["O", 0.729, 0.148, 0.7426], ["Sc", 0.9672, 0.7387, 0.3051], ["O", 0.3634, 0.569, 0.6089], ["O", 0.0524, 0.169, 0.3478], ["Sc", 0.8511, 0.9267, 0.5259], ["O", 0.4593, 0.2178, 0.755], ["Y", 0.4148, 0.6062, 0.708], ["Sc", 0.8676, 0.62, 0.7368], ["O", 0.4531, 0.9786, 0.7357], ["Y", 0.2775, 0.7733, 0.2897], ["O", 0.3819, 0.4213, 0.3638], ["O", 0.2818, 0.9862, 0.5774], ["O", 0.5619, 0.3101, 0.4725], ["O", 0.1985, 0.9152, 0.698], ["O", 0.1556, 0.4396, 0.7889], ["Y", 0.954, 0.0916, 0.2629], ["Sc", 0.6917, 0.4757, 0.6279], ["O", 0.9311, 0.9506, 0.6732], ["Sc", 0.2635, 0.0624, 0.2778], ["O", 0.6891, 0.8205, 0.5807], ["Y", 0.7499, 0.7688, 0.4133], ["O", 0.1079, 0.9123, 0.4615], ["O", 0.5602, 0.0796, 0.6296], ["Sc", 0.6189, 0.8332, 0.2848], ["O", 0.6588, 0.1045, 0.5193], ["Sc", 0.7313, 0.7818, 0.6628], ["Sc", 0.2671, 0.8124, 0.5297], ["Y", 0.8969, 0.6431, 0.858], ["O", 0.4423, 0.8309, 0.5605], ["Y", 0.0587, 0.8556, 0.6294], ["O", 0.2127, 0.6945, 0.4587], ["H", 0.4405, 0.478, 0.2118], ["H", 0.066, 0.6371, 0.2114], ["H", 0.7907, 0.8124, 0.2084], ["H", 0.6493, 0.2467, 0.2204], ["H", 0.2339, 0.8773, 0.8635], ["H", 0.7611, 0.0085, 0.8565], ["H", 0.128, 0.633, 0.9162], ["H", 0.7424, 0.7629, 0.9144]]}, "structure_after_r2scan": {"lattice_angstrom": [[11.0, 0.0, 0.0], [-5.5, 9.526, 0.0], [0.0, 0.0, 23.758]], "sites_fractional": [["Mo", 0.2041, 0.6957, 0.0647], ["S", 0.8703, 0.3623, 0.9995], ["S", 0.8708, 0.3638, 0.1311], ["Mo", 0.3702, 0.0284, 0.0642], ["S", 0.0355, 0.6959, 0.9993], ["S", 0.0368, 0.6983, 0.1289], ["Mo", 0.2036, 0.1955, 0.0639], ["S", 0.8711, 0.865, 0.9985], ["S", 0.8742, 0.8644, 0.1278], ["Mo", 0.3704, 0.5287, 0.0647], ["S", 0.0368, 0.1973, 0.9987], ["S", 0.0372, 0.1952, 0.1304], ["Mo", 0.5367, 0.8623, 0.0653], ["S", 0.2038, 0.5286, 0.9992], ["S", 0.2049, 0.5295, 0.1312], ["Mo", 0.5366, 0.3624, 0.0643], ["S", 0.2059, 0.0307, 0.9976], ["S", 0.2047, 0.0298, 0.1299], ["Mo", 0.7038, 0.6955, 0.0637], ["S", 0.3704, 0.3628, 0.9984], ["S", 0.369, 0.3603, 0.1298], ["Mo", 0.8701, 0.0308, 0.0642], ["S", 0.5365, 0.6961, 0.9989], ["S", 0.5379, 0.6951, 0.1304], ["Mo", 0.7037, 0.196, 0.0654], ["S", 0.3705, 0.8615, 0.9988], ["S", 0.3696, 0.8621, 0.1309], ["Mo", 0.869, 0.529, 0.0648], ["S", 0.538, 0.1959, 0.999], ["S", 0.5354, 0.1955, 0.1302], ["Mo", 0.0395, 0.865, 0.0634], ["S", 0.7032, 0.5281, 0.9985], ["S", 0.7024, 0.5293, 0.1306], ["Mo", 0.0375, 0.3632, 0.0652], ["S", 0.7023, 0.0295, 0.9992], ["S", 0.7039, 0.0293, 0.1313], ["Sc", 0.3898, 0.3874, 0.6142], ["Y", 0.8746, 0.1751, 0.3898], ["O", 0.1657, 0.1607, 0.2517], ["Y", 0.5134, 0.1748, 0.5527], ["Y", 0.938, 0.9721, 0.7652], ["O", 0.7639, 0.8421, 0.2423], ["O", 0.6811, 0.5342, 0.4029], ["O", 0.1928, 0.1844, 0.4563], ["O", 0.8602, 0.4637, 0.4612], ["O", 0.4348, 0.4827, 0.7816], ["Y", 0.2077, 0.3682, 0.2965], ["Sc", 0.1522, 0.5312, 0.6237], ["O", 0.198, 0.5413, 0.3478], ["O", 0.2661, 0.3544, 0.6836], ["O", 0.2706, 0.8782, 0.828], ["Sc", 0.8869, 0.3986, 0.2722], ["O", 0.1642, 0.1025, 0.791], ["O", 0.707, 0.5454, 0.7966], ["O", 0.7314, 0.6998, 0.8849], ["O", 0.2337, 0.244, 0.566], ["Y", 0.3516, 0.8664, 0.6551], ["Y", 0.8703, 0.3052, 0.5288], ["O", 0.4215, 0.7359, 0.2486], ["O", 0.9701, 0.5499, 0.7772], ["Y", 0.5801, 0.4917, 0.3134], ["Sc", 0.1828, 0.3449, 0.4997], ["O", 0.5761, 0.6894, 0.3449], ["O", 0.7372, 0.3876, 0.5623], ["O", 0.0622, 0.5817, 0.2444], ["O", 0.7245, 0.4049, 0.7042], ["O", 0.6569, 0.1406, 0.4025], ["Sc", 0.4954, 0.6601, 0.5403], ["O", 0.5717, 0.5471, 0.6746], ["Sc", 0.0452, 0.5294, 0.4095], ["O", 0.0092, 0.1857, 0.732], ["Sc", 0.5694, 0.0967, 0.3188], ["O", 0.3756, 0.9902, 0.4738], ["Sc", 0.5811, 0.1777, 0.702], ["Sc", 0.0557, 0.0196, 0.4011], ["O", 0.0165, 0.3351, 0.4516], ["Sc", 0.1876, 0.055, 0.5209], ["Sc", 0.2309, 0.8692, 0.4102], ["Sc", 0.6043, 0.6734, 0.8135], ["O", 0.4555, 0.7334, 0.7903], ["Sc", 0.2839, 0.0177, 0.7671], ["O", 0.1122, 0.8502, 0.258], ["O", 0.7929, 0.5392, 0.2828], ["O", 0.3582, 0.5166, 0.4818], ["O", 0.707, 0.7801, 0.7455], ["O", 0.9138, 0.862, 0.348], ["Sc", 0.6407, 0.9766, 0.5903], ["O", 0.5684, 0.5124, 0.5598], ["O", 0.0798, 0.7074, 0.3615], ["Sc", 0.7092, 0.3563, 0.4017], ["O", 0.0164, 0.9725, 0.5645], ["O", 0.2416, 0.0428, 0.3628], ["O", 0.1419, 0.7024, 0.597], ["Sc", 0.2089, 0.2987, 0.7653], ["O", 0.9861, 0.2882, 0.2605], ["O", 0.5444, 0.2739, 0.3415], ["Y", 0.3868, 0.2536, 0.408], ["Y", 0.033, 0.1884, 0.6358], ["O", 0.8808, 0.3769, 0.356], ["O", 0.9878, 0.3681, 0.6596], ["O", 0.7861, 0.7236, 0.4951], ["Sc", 0.7058, 0.5125, 0.4968], ["O", 0.7488, 0.9496, 0.8225], ["Y", 0.2094, 0.6536, 0.7949], ["O", 0.8533, 0.1014, 0.5753], ["O", 0.6934, 0.2283, 0.2517], ["O", 0.2439, 0.6524, 0.6983], ["O", 0.8726, 0.9977, 0.4428], ["O", 0.4214, 0.4734, 0.2495], ["O", 0.5673, 0.7941, 0.4587], ["O", 0.8488, 0.6704, 0.652], ["Y", 0.9304, 0.3352, 0.7449], ["O", 0.9589, 0.7872, 0.7889], ["Sc", 0.5997, 0.9279, 0.7537], ["O", 0.0826, 0.626, 0.8801], ["O", 0.4129, 0.8662, 0.3707], ["O", 0.4984, 0.2856, 0.6321], ["Y", 0.3854, 0.6281, 0.402], ["O", 0.0831, 0.3842, 0.5613], ["Sc", 0.5416, 0.9685, 0.451], ["O", 0.4022, 0.0001, 0.2709], ["Sc", 0.5499, 0.4136, 0.7441], ["O", 0.5637, 0.84, 0.673], ["O", 0.725, 0.0261, 0.3137], ["O", 0.7217, 0.1425, 0.7413], ["Sc", 0.952, 0.7257, 0.3067], ["O", 0.3594, 0.5652, 0.6074], ["O", 0.0439, 0.1645, 0.3488], ["Sc", 0.8435, 0.9204, 0.5247], ["O", 0.4512, 0.2122, 0.7538], ["Y", 0.4126, 0.603, 0.706], ["Sc", 0.8605, 0.6135, 0.7341], ["O", 0.4457, 0.9731, 0.7348], ["Y", 0.2607, 0.7557, 0.2886], ["O", 0.3696, 0.4106, 0.3628], ["O", 0.2754, 0.9782, 0.576], ["O", 0.5535, 0.3055, 0.4703], ["O", 0.1923, 0.9104, 0.6966], ["O", 0.1463, 0.432, 0.7904], ["Y", 0.9379, 0.0708, 0.2679], ["Sc", 0.6862, 0.4709, 0.626], ["O", 0.9246, 0.9455, 0.6713], ["Sc", 0.2471, 0.0442, 0.2764], ["O", 0.6824, 0.8139, 0.5795], ["Y", 0.739, 0.7647, 0.411], ["O", 0.0997, 0.9046, 0.4594], ["O", 0.552, 0.0733, 0.6282], ["Sc", 0.5968, 0.8249, 0.286], ["O", 0.652, 0.0982, 0.5181], ["Sc", 0.7263, 0.7767, 0.6609], ["Sc", 0.2614, 0.8054, 0.5284], ["Y", 0.8953, 0.6422, 0.8535], ["O", 0.4378, 0.8263, 0.558], ["Y", 0.0534, 0.851, 0.6278], ["O", 0.2108, 0.6895, 0.4559], ["H", 0.4304, 0.5539, 0.2292], ["H", 0.0421, 0.6333, 0.2166], ["H", 0.7649, 0.7871, 0.2112], ["H", 0.6294, 0.2353, 0.2259], ["H", 0.2215, 0.8676, 0.8628], ["H", 0.7575, 0.0109, 0.8531], ["H", 0.1203, 0.6166, 0.9152], ["H", 0.754, 0.7811, 0.9076]]}, "definitions": "The barrier for holes is the channel's valence edge less the insulator's, and that for electrons is the insulator's conduction edge less the channel's. By our own rule, the glass's valence edge passes over one filled level for every 20 anions, which in oxides usually puts it 0.2 to 0.7 eV under the highest, and with nitrogen can put it further. Its conduction edge passes over up to as many empty levels that are spread over fewer than ten atoms.", "run_times": ["r²SCAN and HSE06 on the channel in our DFT code, 2 runs (3 to 12 atoms): 8 to 30 s each on 16 vCPUs (AMD EPYC, Intel Xeon).", "melt, quench and vibrations of the glass with PET-MAD, 6 runs (100 atoms): 2,386 to 2,491 s each on 4 vCPUs (AMD EPYC).", "r²SCAN relaxation of the glass in our DFT code, 6 runs (100 atoms): 140 to 402 s each on 16 vCPUs (AMD EPYC, Intel Xeon).", "levels of the glass in our DFT code, once with HSE06 and twice with dielectric-dependent PBE0, 6 runs (100 atoms): 221 to 456 s each on 16 vCPUs (AMD EPYC, Intel Xeon).", "melt and quench of the film with PET-MAD, 16 runs (127 atoms): 1,159 to 7,554 s each on 4 vCPUs (AMD EPYC, Intel Xeon).", "relaxation of the sheet on the film with PET-MAD and D3, 16 runs (163 atoms): 347 to 991 s each on 4 vCPUs (AMD EPYC, Intel Xeon).", "r²SCAN+rVV10 relaxation of the stack in our DFT code, 16 runs (163 atoms): 68 to 150 s each on 16 vCPUs (AMD EPYC, Intel Xeon)."]}